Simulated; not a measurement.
{"material": "amorphous Al₄₆Si₃₄La₂₀ oxide", "family": "silicate, aluminate and oxynitride glasses", "design": {"Al": 46, "Mg": 0, "Sr": 0, "La": 20, "Y": 0, "Sc": 0, "Ta": 0, "Ti": 0, "nitrogen": 0}, "nominal_atomic_percent": {"Al": 17.23, "Si": 12.73, "La": 7.49, "O": 62.55}, "method": "A learned potential (a NEP fitted to r²SCAN) cooled 16 melts of about 400 atoms from 3540 K at 7 K/ps in LAMMPS. Anions were kept from pairing in the melts, and any percentage of N in the name is of the anions. The densities and neighbours are the potential's, at 300 K, over the 16 that stayed amorphous. The mean coordination counts the anions around a cation, which lie within 2.4 Å of Al, 3.2 Å of La and 2.1 Å of Si. The neighbours are counted in the same way. The rest are means over small cells, which the potential quenched faster. r²SCAN in the DFT code relaxed the atoms without spin, in a cell whose volume the potential had set, and HSE06 was run on the result. A gap lies between a cell's highest filled and lowest empty levels at Γ, so tail and defect states count. The formation energy is from the elements' crystals and O₂ and N₂ molecules, with no correction. The quench is many orders of magnitude faster than any real melt's, and the glass has no hydrogen or pores, so a deposited film may be denser or lighter. This composition may crystallise or unmix when it is really melted.", "check_against_measurements": {"summary": "This method's density was compared with 56 measurements on bulk silicate, aluminate and oxynitride glasses, of which 23 were new after the potential's last refit. It was 4% low on average and 11% low at worst, in the only glass with Ta, and a change between two glasses was off by 3.7% (root mean square). Only one glass had Ti, and every one with nitrogen also had Mg, Sr, Sc, Y or La. The number density is the same quantity over the known mean mass, so it has the same errors. No deposited film was compared, and nor was any gap, formation energy or coordination number.", "properties": {"density": {"bar": "met", "least_change_taken_as_resolved": "8%"}, "number density": {"bar": "met", "least_change_taken_as_resolved": "8%"}}}, "density_g_per_cm3": {"mean": 3.474, "standard_error": 0.014}, "atoms_per_nm3": {"mean": 73.064, "standard_error": 0.311}, "mean_coordination": {"mean": 4.756, "standard_error": 0.015}, "formation_energy_ev_per_atom": {"mean": -3.194, "standard_error": 0.005}, "r2scan_gap_ev": {"mean": 4.331, "standard_error": 0.076}, "hse06_gap_ev": {"mean": 5.601, "standard_error": 0.043}, "each_glass_density_g_per_cm3": [3.481, 3.446, 3.387, 3.367, 3.489, 3.52, 3.484, 3.518, 3.456, 3.465, 3.559, 3.392, 3.47, 3.491, 3.525, 3.54], "neighbours": {"Al": {"O": {"number": 4.216, "distance_angstrom": 1.796}}, "La": {"O": {"number": 7.277, "distance_angstrom": 2.594}}, "Si": {"O": {"number": 4.002, "distance_angstrom": 1.633}}}, "small_cells": {"asked": 6, "relaxed": 6, "with_hse06": 6, "whose_relaxation_ended_early": 0, "with_crystalline_order": 0}, "run_times": ["a learned potential's quench at 7 K/ps in LAMMPS, 4 melts to a run, 4 runs (398 to 403 atoms): 2,948 to 3,413 s each on 4 vCPUs (AMD EPYC, Intel Xeon).", "a learned potential's quench of 6 small cells in LAMMPS (80 atoms): 190 s on 4 vCPUs (AMD EPYC).", "r²SCAN relaxation, 6 runs (80 to 83 atoms): 24 to 37 s each on 16 vCPUs (AMD EPYC, Intel Xeon).", "r²SCAN single point, 6 runs (80 to 83 atoms): 6 to 16 s each on 16 vCPUs (AMD EPYC, Intel Xeon).", "HSE06 single point, 6 runs (80 to 83 atoms): 28 to 36 s each on 16 vCPUs (Intel Xeon)."]}